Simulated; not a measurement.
{"formula": "Ca3SiO5", "space_group": "R3m", "property": "Bader charges", "method": {"name": "r²SCAN, with Bader's analysis of the density", "program": "our DFT code", "known_error": "In our tests on over 100 crystals, our DFT code's and VASP's mean charges of an element differed by 0.01 e in the median, and by about 0.3 e at most, in perchlorates, where our DFT code's match a calculation with all the electrons."}, "notes": ["Sites are numbered by element in the order of the structure's list, and are given only where an element's atoms differ by 0.05 e or more.", "A Bader charge is not an oxidation state: in a salt it's usually smaller, and in an alloy it also counts how the atoms share the space.", "Our own script averages the atoms' charges, and gives any maximum of the density on a bond between two like atoms of a non-metal or metalloid to those atoms.", "The remaining notes are on the crystal's structure and ground state.", "A crystal with this formula and space group has been made, but this one began from another, predicted structure, and needn't have the same arrangement of atoms.", "The gap in r²SCAN is typically 20 to 30% too narrow, by our tests."], "structure": {"cell": {"a": 7.098, "c": 25.669}, "sites": [["Ca", "9b", 0.1509, 0.8491, 0], ["Ca", "9b", 0.1728, 0.8272, 0.7697], ["Ca", "9b", 0.1739, 0.8261, 0.5475], ["Si", "3a", 0, 0, 0.2243], ["Si", "3a", 0, 0, 0.44], ["Si", "3a", 0, 0, 0.6598], ["O", "3a", 0, 0, 0.0568], ["O", "3a", 0, 0, 0.2891], ["O", "3a", 0, 0, 0.5028], ["O", "3a", 0, 0, 0.5968], ["O", "3a", 0, 0, 0.8099], ["O", "3a", 0, 0, 0.938], ["O", "9b", 0.1249, 0.8751, 0.6805], ["O", "9b", 0.2081, 0.7919, 0.0865], ["O", "9b", 0.2084, 0.7916, 0.8685]], "relaxed_in": "r²SCAN", "starting_structure": "a calculated one from the Materials Project"}, "values": {"mean_charges_e": {"Ca": 1.59, "Si": 3.3, "O": -1.61}, "charges_of_unlike_sites_e": {"O1": -1.46, "O2": -1.66, "O3": -1.64, "O4": -1.64, "O5": -1.53, "O6": -1.53, "O7": -1.63, "O8": -1.63, "O9": -1.64}, "mean_basin_volumes_Å3": {"Ca": 12.6, "Si": 2.8, "O": 16.8}}, "ground_state": {"method": "r²SCAN", "program": "our DFT code", "energy_above_hull_meV_per_atom": 64, "magnetic_order": "none"}, "notes_on_the_results": {"notes": ["The remaining notes are on the crystal's structure and ground state.", "Another structure of this formula, one from the Materials Project in space group P-1, lies 49 meV per atom below the crystal."]}, "run_times": {"this_property": ["Our DFT code, r²SCAN single point with Bader charges (27 atoms, 128 k-points): 13 s on 16 vCPUs (AMD EPYC)."]}}